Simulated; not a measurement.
{"formula": "In3SeF7", "space_group": "P3m1", "property": "infrared spectrum", "method": {"name": "r²SCAN+rVV10, from the harmonic vibrations at Γ and the Born charges, with the response to a field in r²SCAN", "program": "dft", "known_error": "In our tests of r²SCAN on 200 measured infrared and Raman lines of 41 crystals, half of the frequencies were within 1.6% and nine in ten within 7%, soft ones worst, but no intensity was compared with a measurement."}, "notes": ["By symmetry, the optical modes are 7A1 + 10E, seen in both Raman and infrared spectra; and 3A2, seen in neither.", "Only a few kinds of bond are examined in naming a mode's motion, so it may also stretch others.", "The lines are at their harmonic, transverse frequencies. Stability away from Γ wasn't calculated. Intensities are areas, averaged over directions and for a mole of the formula as it's written. A relative one has the largest as 100, and is null where symmetry forbids the line. Brackets give the direction of the field that is absorbed. Only the main shares of the kinetic energy are given.", "The remaining notes are on the crystal's structure and ground state.", "The gap of a halide in r²SCAN+rVV10 is typically 25 to 35% too narrow, by our tests."], "caution": "Some of these results are doubtful; see the notes after them.", "structure": {"cell": {"a": 6.814, "c": 5.673}, "sites": [["In", "3d", 0.1623, 0.8377, 0], ["Se", "1a", 0, 0, 0.3099], ["F", "1b", "1/3", "2/3", 0.8115], ["F", "3d", 0.4823, 0.5177, 0.1498], ["F", "3d", 0.8566, 0.1434, 0.8036]], "relaxed_in": "r²SCAN+rVV10", "starting_structure": "a calculated one from the Alexandria database"}, "values": {"infrared_active_lines": 17, "strongest_line_cm-1": 459, "its_intensity_km_per_mol": 1007, "total_intensity_km_per_mol": 2338, "highest_polar_longitudinal_frequency_cm-1": 519, "lines": [{"frequency_cm-1": 51, "symmetry": "A2", "relative_intensity": null, "raman_active": false, "kinetic_energy": "In 85%, F 15%"}, {"frequency_cm-1": 58, "symmetry": "E (⊥ c)", "relative_intensity": 1, "raman_active": true, "kinetic_energy": "In 71%"}, {"frequency_cm-1": 102, "symmetry": "E (⊥ c)", "relative_intensity": 0, "raman_active": true, "kinetic_energy": "F 94%"}, {"frequency_cm-1": 117, "symmetry": "E (⊥ c)", "relative_intensity": 10, "raman_active": true, "kinetic_energy": "In 52%, F 36%"}, {"frequency_cm-1": 144, "symmetry": "A1 (∥ c)", "relative_intensity": 3, "raman_active": true, "kinetic_energy": "F 80%"}, {"frequency_cm-1": 160, "symmetry": "E (⊥ c)", "relative_intensity": 4, "raman_active": true, "kinetic_energy": "F 92%"}, {"frequency_cm-1": 181, "symmetry": "E (⊥ c)", "relative_intensity": 15, "raman_active": true, "kinetic_energy": "Se 54%, In 41%"}, {"frequency_cm-1": 209, "symmetry": "A1 (∥ c)", "relative_intensity": 0, "raman_active": true, "kinetic_energy": "Se 40%, F 32%, In 28%"}, {"frequency_cm-1": 218, "symmetry": "A1 (∥ c)", "relative_intensity": 2, "raman_active": true, "kinetic_energy": "F 91%"}, {"frequency_cm-1": 241, "symmetry": "E (⊥ c)", "relative_intensity": 27, "raman_active": true, "kinetic_energy": "F 77%, In 20%", "motion": "stretches In–F"}, {"frequency_cm-1": 261, "symmetry": "A1 (∥ c)", "relative_intensity": 0, "raman_active": true, "kinetic_energy": "In 58%, F 21%, Se 21%"}, {"frequency_cm-1": 288, "symmetry": "A2", "relative_intensity": null, "raman_active": false, "kinetic_energy": "F 96%", "motion": "stretches In–F"}, {"frequency_cm-1": 297, "symmetry": "A1 (∥ c)", "relative_intensity": 6, "raman_active": true, "kinetic_energy": "F 77%, In 15%"}, {"frequency_cm-1": 344, "symmetry": "E (⊥ c)", "relative_intensity": 9, "raman_active": true, "kinetic_energy": "F 98%", "motion": "stretches In–F"}, {"frequency_cm-1": 375, "symmetry": "E (⊥ c)", "relative_intensity": 13, "raman_active": true, "kinetic_energy": "F 94%", "motion": "stretches In–F"}, {"frequency_cm-1": 384, "symmetry": "A1 (∥ c)", "relative_intensity": 16, "raman_active": true, "kinetic_energy": "F 95%", "motion": "stretches In–F"}, {"frequency_cm-1": 403, "symmetry": "E (⊥ c)", "relative_intensity": 13, "raman_active": true, "kinetic_energy": "F 74%, In 26%", "motion": "stretches In–F"}, {"frequency_cm-1": 414, "symmetry": "A1 (∥ c)", "relative_intensity": 12, "raman_active": true, "kinetic_energy": "F 79%, In 21%", "motion": "stretches In–F"}, {"frequency_cm-1": 440, "symmetry": "A2", "relative_intensity": null, "raman_active": false, "kinetic_energy": "F 89%", "motion": "stretches In–F"}, {"frequency_cm-1": 459, "symmetry": "E (⊥ c)", "relative_intensity": 100, "raman_active": true, "kinetic_energy": "F 93%", "motion": "stretches In–F"}]}, "ground_state": {"method": "r²SCAN+rVV10", "program": "dft", "energy_above_hull_meV_per_atom": 141, "magnetic_order": "none"}, "notes_on_the_results": {"notes": ["The Born charges, as means over directions and each element's atoms, are 2.82 for In, −0.73 for Se and −1.10 for F. A line's dipole needn't follow from the mean Born charges, since their principal values run from 2.06 to 3.87 for In, from −0.94 to −0.32 for Se and from −2.33 to −0.49 for F.", "The stiffness against its softest strain is too small, or too uncertain, to tell whether the structure is mechanically stable."]}, "run_times": {"this_property": ["r²SCAN+rVV10 finite-difference Γ-point phonons with their ground state (11 atoms, 48 k-points): 46 s on 16 vCPUs (Intel Xeon).", "r²SCAN DFPT permittivity and Born charges with their ground state (11 atoms, 48 k-points, further k-points of its own for the field's response): 11 s on 16 vCPUs (AMD EPYC).", "Together these used 15 vCPU-minutes."]}}